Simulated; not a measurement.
{"formula": "Au2AgSn", "space_group": "Fm-3m", "property": "optical response and colour of a metal", "method": {"name": "r²SCAN", "program": "dft", "known_error": "In our tests on 21 metals, its reflectance near 633 nm missed the measured one by 4 percentage points in the median, but by 19 to 28 in copper, TiN and AuAl₂, and in an earlier test by 38 in VN."}, "notes": ["The spectrum is that of independent particles, without local fields or spin–orbit coupling. The free electrons' damping isn't calculated, but taken as 0.1 eV. The transitions between bands are smeared by 0.1 eV, and their lifetimes, which would smooth peaks and dips, are left out.", "A reflectance is a flat surface's at normal incidence, and the colour is that of its mirror reflection in daylight. They and ε are means over polarisations. The film is free-standing and has that mean ε, and the sunlight is AM1.5G. The sphere is far smaller than the wavelength, and a value for a range is a mean over photon energy.", "r²SCAN puts the filled d bands of Au and Ag too high, so any transitions from them begin too low, in a true metal by some tenths of an eV.", "The lowest plasmon is taken as the first energy at which ε₁ rises through zero with an ε₂ under 2, or under 5 if that zero is sharp. The strongest peak of energy loss can lie far higher. Over 8 eV ε₁ often grazes zero, so the plasmon can be many eV wide, and another zero could have counted. Its energy hasn't been tested against measurement."], "structure": {"cell": {"a": 6.757}, "sites": [["Au", "8c", 0.25, 0.25, 0.25], ["Ag", "4a", 0, 0, 0], ["Sn", "4b", 0.5, 0.5, 0.5]], "relaxed_in": "r²SCAN", "starting_structure": "a calculated one from the Alexandria database"}, "values": {"unscreened_plasma_energy_of_free_electrons_eV": 5.97, "lowest_plasmon_eV": 10.9, "interband_onset_eV": null, "reflectance_percent": {"450 nm": 72, "550 nm": 74, "633 nm": 70, "650 nm": 70}, "permittivity_at_633_nm": {"ε1": -14, "ε2": 38}, "interband_ε2": {"0.5 eV": 6.4, "0.75 eV": 19, "1 eV": 43, "1.25 eV": 61, "1.5 eV": 50, "2 eV": 37, "3 eV": 11, "5 eV": 4.4}, "plasmonic_quality_−ε1/ε2_at_633_nm": 0.37, "colour_CIELAB": {"L*": 88, "a*": -2, "b*": 0, "C*": 2}, "sunlight_absorbed_by_an_opaque_piece_percent": 29, "daylight_through_a_10_nm_film_percent": 12, "absorption_of_a_small_sphere_in_water_um2_per_um3": {"400 to 700 nm": 8.9, "700 to 1350 nm": 2.7}, "mean_interband_ε2_from_800_to_2500_nm": 38}, "ground_state": {"method": "r²SCAN", "program": "dft", "energy_above_hull_meV_per_atom": 78, "magnetic_order": "none"}, "notes_on_the_results": {"notes": ["The mean ε₁ first rises through zero at 0.78 eV, but with an ε₂ of 28 that is too damped to count as a plasmon. The lowest zero that is sharp, or has little loss, is the plasmon at 10.90 eV.", "Up to 8 eV, the mean ε₂ of the transitions between bands has local peaks of 62 at 1.2 eV and 5.0 at 5.4 eV. It is already over 1 at 0.3 eV, the lowest energy that is looked at, so no onset is given. A clear window, in which it stays under 1 just above the plasmon, is looked for only where the plasmon lies under 5 eV.", "Between 0.5 and 5 eV, a small sphere of it in water absorbs with its most prominent peak at 4.53 eV, where its cross-section for each volume is 117 μm² per μm³ and ε is −3.0 + 4.1i. The sphere's plasmon needs ε₁ near −3.5 and a small ε₂."]}, "run_times": {"this_property": ["r²SCAN single point with independent-particle optics (4 atoms, 9×9×9 k-mesh, 59 bands, k·p interpolation between the k-points): 24 s on 4 vCPUs (Intel Xeon)."]}}